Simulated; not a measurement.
{"title": "Selective deposition: MoCl₅ [molybdenum pentachloride] on a layer of the inhibitor SiMe₂(NMe₂)₂ [bis(dimethylamino)dimethylsilane] on bare Ru(0001)", "layer": {"each_molecule_binds_by": "SiMe₂(NMe₂)₂ → SiC₆H₁₇N₂* + ½ H₂", "molecules_in_the_full_cell": 3, "molecules_per_nm2": 1.9, "note": "The layer is taken as given here, whether or not it would form and last at a process's temperature."}, "notation": "A star marks what is bound to the surface, and an inhibitor's group is written as its formula in square brackets.", "series": [{"series": "Selective deposition: MoCl₅ [molybdenum pentachloride] on a layer of SiMe₂(NMe₂)₂ [bis(dimethylamino)dimethylsilane] on each surface", "what_changes": "the surface"}, {"series": "Selective deposition: each precursor on a layer of SiMe₂(NMe₂)₂ [bis(dimethylamino)dimethylsilane] on bare Ru(0001)", "what_changes": "the precursor"}, {"series": "Selective deposition: MoCl₅ [molybdenum pentachloride] on a layer of each inhibitor on bare Ru(0001)", "what_changes": "the inhibitor"}], "method": {"slab": "The slab was cut from the bulk crystal, with 4 atomic layers. The lowest 2 are held at the bulk's places. Its pattern was then repeated in a wider cell. Learned potentials proposed the layer's packing. For this record DFT relaxed all but the 50 held atoms of the slab's 178 (Ru₁₀₀Si₃C₁₈H₅₁N₆), in a periodic cell of 13.49 by 13.49 Å at 120° (1.57 nm²) that is 27.5 Å high. Those atoms and that height are the full layer's.", "dft": "Plane-wave PAW DFT, with a cutoff of 510 eV (around which the plane waves fade out), a 2×2 mesh of k-points shifted from Γ by 0.5 and 0.5 of a step, Gaussian smearing of 0.2 eV and a dipole correction. Each gas is one molecule in a box, at the same cutoff. Structures were converged on r²SCAN+rVV10's own forces, to 0.05 eV/Å, or at worst 0.1, unless a doubt says otherwise, by our optimiser, in which a learned potential only chooses the next point. Each energy is then a single point with a search for lower electronic states, magnetic ones included. The values in optB88-vdW and rev-vdW-DF2 are such single points on r²SCAN+rVV10's structures, and not those methods' own minima or saddles.", "search": "The structures were proposed by the potential PET-MAD (PET-MAD-S 1.6, learned from r²SCAN without spin), with D3(BJ) added. For binding, the whole precursor was dropped on the layer from up to 32 starts, and the lowest were briefly annealed with the layer. A reaction's own start counts as bound too, unless the potential's way in to it has a hump that would hinder it. A lower start behind such a hump is noted, or listed as a reaction if it binds by over 1.8 eV. Each search's energies count from the lowest, in DFT, of a few forms of the layer alone, among them any lower one that it had itself made. These reactions were searched, unless a note says otherwise: the sort that is fastest on the clean face and up to two others, at the roomiest places that the layer leaves, and the likeliest of a few sorts of attack on the inhibitor. For each, the precursor was lowered into the layer from up to 32 starts, held with its bonds half made, and annealed. The lowest structures were climbed to saddles, or scanned along those bonds. Where the top was low, the precursor was also drawn back out by stages, to look for a higher point on its way in. DFT then converged the best path's top and its products, but didn't follow the path between them. A saddle has a negative curvature in DFT along the reacting bonds, and may have soft unstable motions besides. Where none was reached, the top is a structure that springs held, without the springs' energy, which can lie above or below the true saddle. Where the way in has a top too, the values are for the one whose free energy at 500 K is estimated to be higher, and each rate takes whichever is higher by its own method and temperature. A second learned potential also annealed some of the best structures, and its structure is used where DFT found that clearly lower. A lower pose or path, or another reaction altogether, may exist.", "states": "All of these are r²SCAN+rVV10's, unless a key names another method. An atom's number is its place in the cell, and a bonded neighbour is any atom within about 1.3 times the sum of the covalent radii, which at a saddle can be a mere contact. Energies count from the surface before the step, with any arriving gas far away. Atoms' moments are Hirshfeld's. The dipole is the whole cell's, and is positive where its positive end is on top. The room above a site is the mean distance to the inhibitors' nearest heavy atom from points 1.5, 3 and 4.5 Å above it, each counted up to 6 Å. Positions are those of the precursor and the atoms that hold it, with the vacuum along +z.", "rates": "Rates are by transition-state theory, from each named method's energies on r²SCAN+rVV10's structures, with a value for each temperature. The spread is the range of the methods' logarithms. rev-vdW-DF2 and optB88-vdW are close kin, so their agreement shows little. Gases are ideal, with their translation, rigid rotation, symmetry number and spin. Vibrations from the clean face are r²SCAN+rVV10's harmonic ones for the same sort of state without the inhibitor, so they leave out any entropy that crowding takes. Estimated vibrations come from a rule of ours, which turns a gas's rigid motions into soft vibrations and is fitted to calculated ones, so their prefactors are only typical ones. On 919 calculated states, most of them outside that fit, it misses the free energy's thermal part by 12% on average (about 13-fold in a rate at 280 °C), and by far more with bulky ligands, so it's shifted to match a like calculated state where there is one. Every site is taken to cover 0.2 nm², to match the calculated one, to ignore its neighbours and to trap each molecule that strikes it while it's empty. Desorption follows from that by detailed balance. “At once” marks a constant over kT/h, about 10¹³ s⁻¹, where this theory fails and no spread is given. A reaction's rate is how fast an unreacted site is converted for good, if that were its only reaction. A product can fall back until its by-product leaves, or until a further step uses it up, which is assumed to take a second. Only the time that a site spends unreacted is counted, so a rate can exceed that step's. The rate includes the wait for a molecule, so it can't exceed the collisions, and methods that all reach that limit may still differ on the barrier. Tunnelling, other conformers and a weakly bound molecule's free gliding are left out, so the spread isn't the whole error. These are single steps on an ideal face, and not rates of growth."}, "known_errors": ["This method's transition states missed our check against measurements: r²SCAN+rVV10 put 18 of 19, mostly of small molecules on silicon and metals, lower against the gas than experiments do, and was off by 0.38 eV on average (76% of their mean size, or 3.7 decades in a rate at 250 °C), and rev-vdW-DF2 by 0.30 eV (59%). A second check judged r²SCAN+rVV10's mean errors by pass marks that we fixed beforehand. Its measurements are mostly of small molecules, and its desorptions mostly of weakly bound ones, near 200 K. The 55 free-energy barriers to desorption from metals were 22% off, mostly too high, which passes, but is no better than guessing one value for all (rev-vdW-DF2 was 30% off, mostly too low, and misses). Without Au and Ag r²SCAN+rVV10's error is 32%, which would miss. The 31 on bare oxides and graphite were 18% off, which passes (rev-vdW-DF2 was 29% off, and misses). The 20 prefactors of desorption were 1.5 decades off, mostly too high, which only just passes, but is no better than guessing one value for all. The 16 free-energy barriers to a first reaction on metals were 26% off, mostly too low, which misses (rev-vdW-DF2 was 26% off, mostly too low, and misses). The 14 free-energy barriers to a layer's decomposition on metals were 51% off, mostly too high, which misses, and is no better than guessing one value for all (rev-vdW-DF2 was 50% off, and misses). The worst was four times too high, in a perfect layer that left its fragments no free site, and 3 more layers gave no value. The 10 chances that a precursor reacts at a collision were 4.2 decades off, too high in 8, which misses, and is no better than guessing one value for all (rev-vdW-DF2 was 4.0 decades off, too high in 8, and misses). About half of those references are our estimates from the dose that saturates a face, whereas the calculation is for its best site. The 12 chances that H₂ or CH₄ reacts at a collision with a metal were 1.6 decades off, too high in 12, which passes (rev-vdW-DF2 was 1.0 decades off, too high in 10, and passes). The 43 full layers' densities were 27% off, which misses. On metals the outcome was right for 42 of 43 molecules that react on heating, and 18 of 27 that leave whole, which misses. Another 5 of its slowest cases hadn't ended. No rate was checked for a precursor of Mo, Ru or Hf, on a native oxide, or for any precursor on a layer.", "The layer is one packing in a small periodic cell, on an ideal slab, and a missing molecule repeats in every cell. A real layer has a range of gaps, and boundaries and dirt, and can spread aside to make room. A co-reactant can also change it, as by hydrolysing a silane's remaining ligands. So these numbers don't say whether a real film grows. No barrier in a layer has been checked against a measurement.", "Forty cases on layers were searched again, from another seed and with twice the effort. In r²SCAN+rVV10, 76 bound states moved by 0.06 eV on average (5% of the binding), and three were lower by 0.2 to 0.9 eV. 126 reactions' tops moved by 0.15 eV (13% of their mean distance from the gas's level): 12 were lower by 0.2 to 1.3 eV, and 14 higher by 0.2 to 1.0. So the fastest rate at 250 °C moved over a hundredfold on 17 of 75 faces. Both searches share their potentials and their rules for sites, and can miss the same path.", "Outside the rates, energies are electronic ones, extrapolated to no smearing, with no zero-point, thermal or entropy terms and no spin–orbit coupling. They hold for this slab and coverage, and the slab's size wasn't varied for this case.", "These are calculated steps on ideal slabs, and no forecast of whether or where a film grows, even where the methods agree. A rule that we built on such steps called 22 of 50 published cases of selective deposition rightly (44%), where always saying “no selectivity” gets 25."], "on_the_full_layer": {"the_layer_alone": {"room_above_the_roomiest_site_Å": 2.3, "work_function_eV": 2.97, "dipole_e_Å": 1.9}, "binding": {"doubts": ["Some of these results are doubtful; see the notes after them."], "value": {"quantity": "adsorption energy of the whole precursor, which is negative where it binds", "eV": {"r²SCAN+rVV10": -2.35, "optB88-vdW": -2.06, "rev-vdW-DF2": -1.82}, "agreement": "The slab's 3 methods with dispersion agree on the sign, and span 0.53 eV, or 23% of r²SCAN+rVV10's value."}, "held_by": "the charge that it has traded with the surface, with no bond or hydrogen bond, going by distances", "shortest_distances_Å": {"its Cl to an inhibitor's H": 2.51}, "height_of_its_Mo_above_the_undisturbed_layer's_highest_heavy_atom_Å": 1.0, "bader_charge_of_the_bound_molecule_e": -0.89, "notes_on_the_results": {"doubts": ["The bound precursor is partly or wholly an ion, with no bond to the face or the layer. Such ions repel, so this binding holds only for about one to a cell, and doesn't show that they would fill the sites. No hybrid checked that transfer of charge, which semilocal functionals tend to overstate."]}}, "reactions": [{"sort": "scission of its Mo–Cl bond", "equation": "MoCl₅ → MoCl₄* + Cl*", "outcome": "DFT converged a saddle. That top lies below the bound precursor, so no barrier from there was found.", "doubts": ["Some of these results are doubtful; see the notes after them."], "values": [{"quantity": "energy of the saddle, from the layer and the gas apart", "eV": {"r²SCAN+rVV10": -4.65, "optB88-vdW": -3.87, "rev-vdW-DF2": -3.91}, "agreement": "The slab's 3 methods with dispersion agree on the sign, and span 0.78 eV, or 17% of r²SCAN+rVV10's value."}, {"quantity": "that top less the same reaction's on the clean face, each from its own reactants apart, in its own cell and at its own best site, which needn't be the same one", "eV": {"r²SCAN+rVV10": 1.17, "optB88-vdW": 1.09, "rev-vdW-DF2": 1.17}, "agreement": "The slab's 3 methods with dispersion agree on the sign, and span 0.08 eV, or 7% of r²SCAN+rVV10's value."}, {"quantity": "reaction energy with all the products on the surface, from the layer and the gas apart", "eV": {"r²SCAN+rVV10": -4.76, "optB88-vdW": -3.97, "rev-vdW-DF2": -4.02}, "agreement": "The slab's 3 methods with dispersion agree on the sign, and span 0.79 eV, or 17% of r²SCAN+rVV10's value."}], "states": [{"state": "the reaction's top", "energy_eV": -4.65, "lengths_Å": {"Mo179–Cl180": 3.14, "Cl180–Ru97": 2.52}, "height_of_its_Mo_above_the_undisturbed_layer's_highest_heavy_atom_Å": -3.3, "bonded_neighbours_Å": {"Ru97": "Cl180 2.52, 9 Ru at 2.57 to 2.74", "Mo179": "Cl184 2.36, Cl183 2.39, Cl182 2.41, Cl181 2.54, Ru93 2.43, Ru98 2.72, Ru94 2.95", "Cl180": "Ru92 2.36, Ru97 2.52"}, "bader_charges_e": {"Ru97": 0.08, "Mo179": 1.36, "Cl180": -0.54}, "moments_muB": {"cell": 0.79, "Ru97": 0.02, "Mo179": 1.07, "Cl180": 0.0}, "work_function_eV": 3.63, "dipole_e_Å": 1.29}, {"state": "the products on the surface", "energy_eV": -4.76, "lengths_Å": {"Mo179–Cl180": 3.77, "Cl180–Ru97": 2.63}, "height_of_its_Mo_above_the_undisturbed_layer's_highest_heavy_atom_Å": -3.3, "bonded_neighbours_Å": {"Ru97": "9 Ru at 2.57 to 2.73, Cl180 2.63", "Mo179": "Cl184 2.37, Cl183 2.37, Cl182 2.42, Cl181 2.54, Ru93 2.40, Ru98 2.67, Ru94 2.89", "Cl180": "Ru92 2.36, Ru96 2.47, Ru97 2.63"}, "bader_charges_e": {"Ru97": 0.07, "Mo179": 1.32, "Cl180": -0.52}, "moments_muB": {"cell": 0.75, "Ru97": 0.02, "Mo179": 0.98, "Cl180": 0.0}, "work_function_eV": 3.56, "dipole_e_Å": 1.35}], "positions_Å": {"the reaction's top": "Ru88 4.03 5.48 12.30; Ru89 1.39 5.45 12.27; Ru92 5.40 7.77 12.24; Ru93 2.74 7.78 12.24; Ru94 -0.04 7.78 12.38; Ru97 4.07 10.08 12.30; Ru98 1.37 10.19 12.40; Mo179 1.97 8.48 14.43; Cl180 5.07 8.90 14.28; Cl181 2.59 6.02 14.38; Cl182 1.34 10.79 14.75; Cl183 2.73 8.41 16.70; Cl184 -0.29 7.89 14.77"}, "notes_on_the_results": {"doubts": ["Its saddle wasn't followed down to the reactants and the products.", "The search moved inhibitors by up to 4.0 Å across the face, and the energies include that. No barrier to those moves was calculated, so the layer may block more than this shows."]}}], "not_searched": ["No further reaction was searched, since in the learned potential the precursor reacts freely with the face itself."], "rates": {"celsius": [250, 400, 550], "gas_pressure_Pa": 10, "log10_collisions_with_a_site_per_second": [4.1, 4.1, 4.0], "the_whole_molecule": {"vibrations": "estimated", "entropy_of_adsorption_J_per_mol_K_at_400_C_and_1_bar": -172, "desorption": {"log10_prefactor_per_second_at_400_C": 16.8, "arrhenius_activation_energy_eV_at_400_C": {"r²SCAN+rVV10": 2.2, "rev-vdW-DF2": 1.67, "optB88-vdW": 1.92}, "log10_rate_constant_per_second": {"r²SCAN+rVV10": [-4.4, 0.4, 3.3], "rev-vdW-DF2": [0.7, 4.3, 6.6], "optB88-vdW": [-1.7, 2.5, 5.1], "spread": [5.1, 3.9, 3.3]}}, "log10_share_of_sites_taken_if_it_did_not_react": {"r²SCAN+rVV10": [0.0, 0.0, -0.1], "rev-vdW-DF2": [0.0, -0.4, -2.6], "optB88-vdW": [0.0, 0.0, -1.1], "spread": [0.0, 0.4, 2.5]}}, "reactions": [{"equation": "MoCl₅ → MoCl₄* + Cl*", "vibrations": "from the clean face and estimated", "over_its_transition_state_from_the_bound_molecule": {"log10_rate_constant_per_second": {"r²SCAN+rVV10": ["at once", "at once", "at once"], "rev-vdW-DF2": ["at once", "at once", "at once"], "optB88-vdW": ["at once", "at once", "at once"]}}, "log10_reverse_rate_constant_per_second": {"r²SCAN+rVV10": [11.5, 11.7, 11.9], "rev-vdW-DF2": [11.5, 11.7, 11.9], "optB88-vdW": [11.6, 11.8, 11.9], "spread": [0.1, 0.1, 0.0]}, "log10_chance_that_a_colliding_molecule_reacts_before_it_leaves": {"r²SCAN+rVV10": [0.0, 0.0, 0.0], "rev-vdW-DF2": [0.0, 0.0, 0.0], "optB88-vdW": [0.0, 0.0, 0.0], "spread": [0.0, 0.0, 0.0]}, "log10_rate_per_site_per_second": {"r²SCAN+rVV10": [4.1, 4.1, 4.0], "rev-vdW-DF2": [4.1, 4.1, 4.0], "optB88-vdW": [4.1, 4.1, 4.0], "spread": [0.0, 0.0, 0.0]}}]}}, "on_the_layer_with_one_molecule_missing": {"the_layer_alone": {"room_above_the_roomiest_site_Å": 4.1, "work_function_eV": 3.05, "dipole_e_Å": 1.83}, "binding": {"value": {"quantity": "adsorption energy of the whole precursor, which is negative where it binds", "eV": {"r²SCAN+rVV10": -6.2, "optB88-vdW": -5.28, "rev-vdW-DF2": -5.36}, "agreement": "The slab's 3 methods with dispersion agree on the sign, and span 0.92 eV, or 15% of r²SCAN+rVV10's value."}, "held_by": "bonding of its Mo to the face's Ru and bonding of its Cl to the face's Ru", "shortest_distances_Å": {"its Cl to the face's Ru": 2.44, "its Mo to the face's Ru": 2.42}, "height_of_its_Mo_above_the_undisturbed_layer's_highest_heavy_atom_Å": -2.6, "bader_charge_of_the_bound_molecule_e": -1.44}, "reactions": [{"sort": "scission of its Mo–Cl bond", "equation": "MoCl₅ → MoCl₄* + Cl*", "outcome": "DFT converged a saddle, which in the learned potential leads from the whole precursor to the products. On the way in between the inhibitors, the potential found no hump that lay above both its own top of the reaction and a level 1.1 eV under the gas.", "values": [{"quantity": "energy of the saddle, from the layer and the gas apart", "eV": {"r²SCAN+rVV10": -6.08, "optB88-vdW": -5.21, "rev-vdW-DF2": -5.25}, "agreement": "The slab's 3 methods with dispersion agree on the sign, and span 0.87 eV, or 14% of r²SCAN+rVV10's value."}, {"quantity": "barrier, from the bound precursor to the saddle", "eV": {"r²SCAN+rVV10": 0.11, "optB88-vdW": 0.07, "rev-vdW-DF2": 0.11}, "agreement": "The slab's 3 methods with dispersion span 0.04 eV, or 36% of r²SCAN+rVV10's value."}, {"quantity": "that top less the same reaction's on the clean face, each from its own reactants apart, in its own cell and at its own best site, which needn't be the same one", "eV": {"r²SCAN+rVV10": -0.26, "optB88-vdW": -0.25, "rev-vdW-DF2": -0.17}, "agreement": "The slab's 3 methods with dispersion agree on the sign, and span 0.09 eV, or 35% of r²SCAN+rVV10's value."}, {"quantity": "reaction energy with all the products on the surface, from the layer and the gas apart", "eV": {"r²SCAN+rVV10": -6.44, "optB88-vdW": -5.55, "rev-vdW-DF2": -5.57}, "agreement": "The slab's 3 methods with dispersion agree on the sign, and span 0.89 eV, or 14% of r²SCAN+rVV10's value."}], "states": [{"state": "the reaction's top", "energy_eV": -6.08, "lengths_Å": {"Mo153–Cl154": 3.05, "Cl154–Ru98": 2.44}, "height_of_its_Mo_above_the_undisturbed_layer's_highest_heavy_atom_Å": -2.6, "bonded_neighbours_Å": {"Ru98": "Cl154 2.44, 9 Ru at 2.55 to 2.72", "Mo153": "Ru99 2.37, Ru94 2.90, Ru95 2.94, Cl158 2.38, Cl157 2.39, Cl156 2.42, Cl155 2.60", "Cl154": "Ru98 2.44, Ru78 2.53"}, "bader_charges_e": {"Ru98": 0.11, "Mo153": 1.4, "Cl154": -0.56}, "moments_muB": {"cell": 0.6, "Ru98": 0.02, "Mo153": 1.07, "Cl154": 0.0}, "work_function_eV": 3.7, "dipole_e_Å": 1.22}, {"state": "the products on the surface", "energy_eV": -6.44, "lengths_Å": {"Mo153–Cl154": 3.82, "Cl154–Ru98": 2.45}, "height_of_its_Mo_above_the_undisturbed_layer's_highest_heavy_atom_Å": -2.5, "bonded_neighbours_Å": {"Ru98": "Cl154 2.45, 9 Ru at 2.55 to 2.73", "Mo153": "Ru99 2.25, Ru95 2.92, Ru94 3.21, Cl157 2.35, Cl158 2.42, Cl155 2.45, Cl156 2.45", "Cl154": "Ru98 2.45, Ru77 2.47, Ru78 2.50"}, "bader_charges_e": {"Ru98": 0.11, "Mo153": 1.41, "Cl154": -0.52}, "moments_muB": {"cell": 0.74, "Ru98": 0.0, "Mo153": 0.99, "Cl154": 0.0}, "work_function_eV": 3.62, "dipole_e_Å": 1.29}], "positions_Å": {"the reaction's top": "Ru78 0.02 12.43 12.30; Ru79 -2.70 12.41 12.30; Ru94 0.06 7.77 12.40; Ru95 -2.73 7.76 12.42; Ru98 1.38 10.14 12.29; Ru99 -1.34 10.16 12.28; Ru100 -4.07 10.14 12.31; Mo153 -1.28 9.28 14.47; Cl154 0.97 11.34 14.37; Cl155 -3.34 10.86 14.54; Cl156 0.62 7.80 14.77; Cl157 -1.06 10.06 16.72; Cl158 -2.88 7.56 14.86"}}], "not_searched": ["No further reaction was searched, since in the learned potential the precursor reacts freely with the face itself."], "note_on_the_rates": "The bound precursor hardly leaves at these temperatures, so its metal is taken up however slowly it then reacts.", "rates": {"celsius": [250, 400, 550], "gas_pressure_Pa": 10, "log10_collisions_with_a_site_per_second": [4.1, 4.1, 4.0], "the_whole_molecule": {"vibrations": "estimated", "entropy_of_adsorption_J_per_mol_K_at_400_C_and_1_bar": -206, "desorption": {"log10_prefactor_per_second_at_400_C": 18.6, "arrhenius_activation_energy_eV_at_400_C": {"r²SCAN+rVV10": 6.11, "rev-vdW-DF2": 5.28, "optB88-vdW": 5.2}, "log10_rate_constant_per_second": {"r²SCAN+rVV10": [-40.3, -27.2, -18.8], "rev-vdW-DF2": [-32.2, -20.9, -13.7], "optB88-vdW": [-31.5, -20.3, -13.2], "spread": [8.8, 6.9, 5.6]}}, "log10_share_of_sites_taken_if_it_did_not_react": {"r²SCAN+rVV10": [0.0, 0.0, 0.0], "rev-vdW-DF2": [0.0, 0.0, 0.0], "optB88-vdW": [0.0, 0.0, 0.0], "spread": [0.0, 0.0, 0.0]}}, "reactions": [{"equation": "MoCl₅ → MoCl₄* + Cl*", "note": "By r²SCAN+rVV10 at 250 °C its product mostly falls back, so its rate rests on the assumed further step, and would be higher if that is quicker, as when its parts move apart on the metal or one of them desorbs.", "vibrations": "from the clean face and estimated", "over_its_transition_state_from_the_bound_molecule": {"log10_prefactor_per_second_at_400_C": 13.2, "arrhenius_activation_energy_eV_at_400_C": {"r²SCAN+rVV10": 0.17, "rev-vdW-DF2": 0.17, "optB88-vdW": 0.13}, "log10_rate_constant_per_second": {"r²SCAN+rVV10": [11.6, 11.9, 12.2], "rev-vdW-DF2": [11.6, 11.9, 12.2], "optB88-vdW": [12.0, 12.2, 12.4], "spread": [0.4, 0.3, 0.2]}}, "log10_reverse_rate_constant_per_second": {"r²SCAN+rVV10": [9.2, 9.9, 10.4], "rev-vdW-DF2": [9.5, 10.2, 10.6], "optB88-vdW": [9.3, 10.0, 10.5], "spread": [0.3, 0.3, 0.2]}, "log10_rate_of_first_reaching_its_product_per_site_per_second": {"r²SCAN+rVV10": [4.1, 4.1, 4.0], "rev-vdW-DF2": [4.1, 4.1, 4.0], "optB88-vdW": [4.1, 4.1, 4.0], "spread": [0.0, 0.0, 0.0]}, "log10_rate_per_site_per_second": {"r²SCAN+rVV10": [2.4, 2.0, 1.8], "rev-vdW-DF2": [2.1, 1.8, 1.6], "optB88-vdW": [2.7, 2.2, 2.0], "spread": [0.6, 0.4, 0.4]}}]}}, "run_times": ["annealing of the layer with the learned potential PET-MAD and D3(BJ), 2 runs (152 to 178 atoms): 376 to 826 s each on 16 vCPUs (AMD EPYC).", "search for the precursor's poses on the layer with the learned potential PET-MAD and D3(BJ), 2 runs (158 to 184 atoms): 725 to 814 s each on 16 vCPUs (AMD EPYC).", "search for the precursor's reaction in the layer with the learned potential PET-MAD and D3(BJ), 2 runs (158 to 184 atoms): 1,577 to 3,149 s each on 16 vCPUs (Intel Xeon).", "r²SCAN+rVV10 relaxation of a molecule in the DFT code, with the learned potential PET-MAD choosing the steps (6 atoms): 102 s on 8 vCPUs (AMD EPYC).", "r²SCAN+rVV10 single point of a molecule in the DFT code, with a search for lower electronic states (6 atoms): 49 s on 8 vCPUs (AMD EPYC).", "r²SCAN+rVV10 relaxation, with the learned potential PET-MAD choosing the steps, 8 runs (158 to 184 atoms): 619 to 1,921 s each on 32 vCPUs (AMD EPYC, Intel Xeon).", "anneals by molecular dynamics, and relaxations with a learned potential, and not DFT, 4 runs (158 to 184 atoms): 70 to 260 s each on one shared H100.", "r²SCAN+rVV10 single point, with a search for lower electronic states, 7 runs (158 to 184 atoms): 460 to 722 s each on 32 vCPUs (AMD EPYC, Intel Xeon).", "r²SCAN+rVV10 relaxation, with the learned potential PET-MAD choosing the steps, 3 runs (152 to 178 atoms): 105 to 753 s each on 16 vCPUs (AMD EPYC, Intel Xeon).", "r²SCAN+rVV10 single point, with a search for lower electronic states, 2 runs (152 to 178 atoms): 1,951 to 2,141 s each on 16 vCPUs (Intel Xeon).", "r²SCAN+rVV10 search for a saddle in the DFT code, with the learned potential PET-MAD choosing the steps, 4 runs (158 to 184 atoms): 1,239 to 4,218 s each on 32 vCPUs (Intel Xeon).", "rev-vdW-DF2 single point, with a search for lower electronic states, 2 runs (152 to 178 atoms): 549 to 3,606 s each on 16 vCPUs (AMD EPYC, Intel Xeon).", "optB88-vdW single point, with a search for lower electronic states, 2 runs (152 to 178 atoms): 669 to 1,921 s each on 16 vCPUs (AMD EPYC, Intel Xeon).", "rev-vdW-DF2 single point of a molecule in the DFT code, with a search for lower electronic states (6 atoms): 35 s on 8 vCPUs (AMD EPYC).", "optB88-vdW single point of a molecule in the DFT code, with a search for lower electronic states (6 atoms): 52 s on 8 vCPUs (AMD EPYC).", "rev-vdW-DF2 single point, with a search for lower electronic states, 6 runs (158 to 184 atoms): 321 to 726 s each on 32 vCPUs (AMD EPYC, Intel Xeon).", "optB88-vdW single point, with a search for lower electronic states, 6 runs (158 to 184 atoms): 278 to 963 s each on 32 vCPUs (AMD EPYC, Intel Xeon)."]}